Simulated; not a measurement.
{"formula": "La2MoO4(SeO3)2", "space_group": "P-1", "property": "relaxed structure and formation energy", "method": {"name": "r²SCAN", "program": "dft", "known_error": "On oxides and halides in our tests, it missed measured formation enthalpies by 0.07 eV per atom and volumes by 1% on average. Its competing phases and elements may have used any of our builds. Put on one zero, their energies agreed within 0.13 meV per atom in nine of ten, but about one magnetic run in fifty ended in another state."}, "notes": ["A learned potential took the relaxation's first steps, and DFT finished it. No distortion of lower symmetry was looked for, except any that an order of spins or orbitals brings, so the crystal may be unstable against one.", "The hull is built from a list of measured and predicted phases of these elements, in the same method. Most of those were relaxed by a learned potential and then loosely by DFT, which in a few left the potential's cell as it was.", "In our tests the cohesive energies of 22 transition metals missed by 0.4 eV per atom on average, and a compound carries its elements' errors in proportion.", "A label such as La1 counts that element's sites, in the structure's order.", "Our list of phases has no other structure of this formula, so none was compared.", "In a wide-gap oxide of Ti, V, Nb, Ta, Mo or W, the gap in r²SCAN is typically 0 to 15% below the measured edge of absorption, by our tests."], "values": {"formation_energy_eV_per_atom": -2.311, "energy_above_hull_meV_per_atom": 0, "cohesive_energy_eV_per_atom": 5.44, "band_gap_eV": 3.64, "gap_is_direct": false, "least_direct_gap_eV": 3.66, "density_g_per_cm3": 5.01, "volume_Å3_per_atom": 15.29, "magnetic_order": "none", "dimensions_of_bonding": 3, "is_polar": false, "nearest_neighbours_Å": {"Se–O": 1.68, "Mo–O": 1.75, "La–O": 2.46}, "neighbours": {"La1 and La2": "8 O at 2.46 to 2.60 Å", "Mo": "4 O (1 at 1.75, 2 at 1.76 and 1 at 1.81 Å) [MoO₄ tetrahedron, angles 104 to 112°]", "Se1 and Se2": "3 O at 1.68 to 1.76 Å [SeO₃ trigonal pyramid]", "O1, O3, O6, O8 and O9": "1 Se at 1.71 to 1.76 Å and 2 La at 2.47 to 2.58 Å", "O2": "1 Mo at 1.81 Å and 2 La at 2.48 and 2.52 Å", "O4, O7 and O10": "1 Mo at 1.75 to 1.76 Å and 1 La at 2.46 to 2.60 Å", "O5": "1 Se at 1.68 Å and 1 La at 2.52 Å"}, "shortest_distances_of_other_pairs_Å": {"La–Mo": 3.77, "La–La": 3.87, "Mo–Mo": 3.91}, "lowest_mixture_of_other_formulas": [{"formula": "La2(SeO3)3", "space_group": "Pnma", "share_of_atoms": 0.622, "formation_energy_eV_per_atom": -2.044, "structure_is_from": "the Materials Project"}, {"formula": "La2Mo3O12", "space_group": "C2/c", "share_of_atoms": 0.378, "formation_energy_eV_per_atom": -2.736, "structure_is_from": "the Materials Project"}], "energy_above_that_mixture_meV_per_atom": -6}, "structure": {"cell": {"a": 5.432, "b": 7.011, "c": 12.896, "alpha": 85.46, "beta": 83.98, "gamma": 70.07}, "sites": [["La", "2i", 0.0827, 0.3857, 0.3525], ["La", "2i", 0.168, 0.1965, 0.0483], ["Mo", "2i", 0.3606, 0.7784, 0.4423], ["Se", "2i", 0.2631, 0.9273, 0.7774], ["Se", "2i", 0.3944, 0.6035, 0.1323], ["O", "2i", 0.1211, 0.7422, 0.7788], ["O", "2i", 0.147, 0.6283, 0.4681], ["O", "2i", 0.1528, 0.9917, 0.9032], ["O", "2i", 0.1757, 0.0214, 0.3953], ["O", "2i", 0.1818, 0.6636, 0.2387], ["O", "2i", 0.1892, 0.5585, 0.0472], ["O", "2i", 0.3646, 0.3397, 0.6436], ["O", "2i", 0.4167, 0.2141, 0.2043], ["O", "2i", 0.4319, 0.8291, 0.0825], ["O", "2i", 0.4728, 0.7869, 0.5646]], "relaxed_in": "r²SCAN", "before_relaxation": {"source": "a guess, made by putting other elements into another crystal's structure, and relaxing or resizing it with learned potentials", "space_group": "P-1", "cell": {"a": 5.455, "b": 7.004, "c": 12.833, "alpha": 85.46, "beta": 83.89, "gamma": 70.09}, "sites": [["La", "2i", 0.083, 0.3866, 0.3524], ["La", "2i", 0.1673, 0.1959, 0.0479], ["Mo", "2i", 0.3592, 0.778, 0.4425], ["Se", "2i", 0.2626, 0.927, 0.7762], ["Se", "2i", 0.3948, 0.6044, 0.1327], ["O", "2i", 0.119, 0.7418, 0.7793], ["O", "2i", 0.1439, 0.6295, 0.4683], ["O", "2i", 0.1488, 0.9934, 0.9022], ["O", "2i", 0.177, 0.0208, 0.3946], ["O", "2i", 0.1804, 0.667, 0.2392], ["O", "2i", 0.1914, 0.5599, 0.0466], ["O", "2i", 0.367, 0.3399, 0.644], ["O", "2i", 0.4186, 0.2133, 0.2039], ["O", "2i", 0.4327, 0.8302, 0.0822], ["O", "2i", 0.4704, 0.7857, 0.5657]]}}, "notes_on_the_results": {"notes": ["Through its 8 O, La1 shares edges with 2 La, and corners with 5 Mo and 3 Se. Through its 8 O, La2 shares edges with 4 La and 1 Se, and corners with 6 Se. Through its 4 O, Mo shares corners with 5 La. Through its 3 O, Se1 shares an edge with 1 La, and corners with 4 La. Through its 3 O, Se2 shares corners with 5 La.", "The formation energy is relative to double hcp La, bcc Mo, trigonal Se and O₂ molecules.", "The relaxed crystal is itself among the listed phases, one built by analogy with a form of Nd₂MoSe₂O₁₀.", "No moments survive from a start with parallel spins.", "The band gap is indirect, from a point near k = (0.18, 0.08, −0.01) to a point near k = (0.07, −0.25, 0.36). The least direct gap lies at Γ. Here k is in the reciprocal axes of the conventional cell."]}, "run_times": {"relaxation_and_ground_state": ["The learned potential PET-MAD, first guess at the structure, which DFT may not use (30 atoms): 18 s on 4 vCPUs (AMD EPYC).", "r²SCAN single point, 2 runs (30 atoms): 21 s (24 k-points, spin-polarised) and 34 s (105 k-points) on 16 vCPUs (Intel Xeon).", "r²SCAN relaxation (30 atoms, 24 k-points, 7 steps): 15 s on 16 vCPUs (AMD EPYC).", "r²SCAN single point with band energies, 3 runs (30 atoms, 24 k-points): from 24 s (bands at 15 k-points) to 48 s (bands at 108 k-points) on 16 vCPUs (Intel Xeon), summing to 97 s.", "Together these used 46 vCPU-minutes."]}}